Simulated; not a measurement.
{"formula": "PbSnTe2", "space_group": "R-3m", "property": "dielectric response", "method": {"name": "r²SCAN perturbation theory for the field, and r²SCAN+rVV10 finite displacements for the vibrations, at 0 K", "program": "dft", "known_error": "In our tests of r²SCAN on salts of Pb or Bi, without spin–orbit coupling, the electronic permittivity was typically 26% too low where it was over 10 (6 crystals)."}, "notes": ["The indices and the reflectance, at normal incidence, hold well below the gap and above the vibrations, and the polarisability is by Clausius and Mossotti's relation. A single permittivity is a mean over directions, and the single index and the reflectance follow from the mean electronic permittivity. The principal indices are listed lowest first, and the birefringence is their spread.", "Tensors have x along a and y in the plane of a and b, and a Born tensor is that of the atom at its site's listed position, with a row for each direction of the field.", "The listed frequencies are harmonic, at Γ and transverse, with each degenerate set given once. Stability away from Γ wasn't calculated.", "The remaining notes are on the crystal's structure and ground state.", "Without spin–orbit coupling, the gap in r²SCAN+rVV10 of a compound of Pb, Bi or Po can be far wider than the real one, as it is in PbTe and Bi₂Te₃.", "With spin–orbit coupling a gap in r²SCAN+rVV10 is usually too narrow, so it needn't be nearer the real one than the gap without."], "caution": "Some of these results are doubtful; see the notes after them.", "structure": {"cell": {"a": 4.534, "c": 22.218}, "sites": [["Pb", "3a", 0, 0, 0], ["Sn", "3b", 0, 0, 0.5], ["Te", "6c", 0, 0, 0.2473]], "relaxed_in": "r²SCAN+rVV10", "starting_structure": "a calculated one from the Materials Project"}, "values": {"static_permittivity": null, "electronic_permittivity": 33.4, "ionic_permittivity": null, "refractive_index": 5.78, "principal_refractive_indices": [5.769, 5.78, 5.78], "birefringence": 0.011, "reflectance_below_the_gap": 0.497, "electronic_polarisability_Å3_per_formula_unit": 28.8, "static_permittivity_tensor": null, "electronic_permittivity_tensor": [[33.4, 0, 0], [0, 33.4, 0], [0, 0, 33.3]], "born_charges_e": [{"site": "Pb", "mean": 6.6, "tensor": [[6.25, 0, 0], [0, 6.25, 0], [0, 0, 7.31]]}, {"site": "Sn", "mean": 6.57, "tensor": [[6.94, 0, 0], [0, 6.94, 0], [0, 0, 5.82]]}, {"site": "Te", "mean": -6.58, "tensor": [[-6.59, 0, 0], [0, -6.59, 0], [0, 0, -6.56]]}], "infrared_active_frequencies_cm-1": [16, 20, 64, 111], "permittivity_that_each_adds": null, "other_optical_frequencies_cm-1": [100, 109], "highest_polar_longitudinal_frequency_cm-1": 126}, "measured": ["Measured on Pb0.50Sn0.50Te (alloy, Fm-3m): electronic permittivity 39.3 (4.5e+20 carriers per cm³, 300 K, p-type, infrared reflectivity).", "Measured on Pb0.50Sn0.50Te (alloy): electronic permittivity 35.3 (4.5e+20 carriers per cm³, 77 K, p-type, infrared reflectivity).", "Measured on Pb0.50Sn0.50Te (alloy, NaCl type, Fm-3m): electronic permittivity 39.3 (4.5e+20 carriers per cm³, 300 K, p-type, Drude fit, infrared reflectivity).", "Measured on Pb0.5Sn0.5Te (alloy, cubic rocksalt, Fm-3m): highest zone-centre phonon 41.13 cm⁻¹ (300 K, inelastic neutron scattering).", "Measured on Pb0.5Sn0.5Te (alloy, cubic rocksalt, Fm-3m): highest zone-centre phonon 29.04 cm⁻¹ (5 K, inelastic neutron scattering)."], "ground_state": {"method": "r²SCAN+rVV10", "program": "dft", "energy_above_hull_meV_per_atom": 5, "magnetic_order": "none"}, "notes_on_the_results": {"notes": ["The least direct gap is only 0.53 eV in r²SCAN, whose gaps are usually too narrow, and spin–orbit coupling is left out, so the electronic permittivity and the figures that follow from it may be far off.", "The static permittivity is too unsure to count as a result. A polar vibration, at 16 cm⁻¹, is too near zero to tell whether the crystal would distort, since for such a vibration a real frequency under 20 cm⁻¹ can't be told from an imaginary one. As calculated, the static permittivity would be 1950 in the plane of a and b and 1107 along c, with a mean of 1669. The polar vibrations' mean frequency, weighted by what each adds and taken over inverse squares, is only roughly 16 cm⁻¹.", "The lowest optical vibration's kinetic energy is 56% Te, 22% Sn and 22% Pb, and the highest one's 69% Sn and 31% Pb.", "Spin–orbit coupling closes the gap in r²SCAN+rVV10, so these values, which leave it out, may be far off.", "The structure's symmetry forbids piezoelectricity."]}, "run_times": {"this_property": ["r²SCAN+rVV10 finite-difference Γ-point phonons with their ground state, 2 runs (4 atoms): 11 s (256 k-points) and 26 s (1,323 k-points) on 16 vCPUs (AMD EPYC).", "r²SCAN DFPT permittivity and Born charges with their ground state (4 atoms, 256 k-points, 1,372-point k-mesh for the density and further k-points of its own for the field's response): 2.9 min on 4 vCPUs (AMD EPYC).", "Together these used 21 vCPU-minutes."]}}